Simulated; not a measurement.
{"formula": "V6MnNi", "space_group": "Pm-3", "property": "optical response and colour of a metal", "method": {"name": "r²SCAN", "program": "dft", "known_error": "In our tests on 21 metals, its reflectance near 633 nm missed the measured one by 4 percentage points in the median, but by 19 to 28 in copper, TiN and AuAl₂, and in an earlier test by 38 in VN."}, "notes": ["The spectrum is that of independent particles, without local fields or spin–orbit coupling. The free electrons' damping isn't calculated, but taken as 0.1 eV. The transitions between bands are smeared by 0.1 eV, and their lifetimes, which would smooth peaks and dips, are left out.", "A reflectance is a flat surface's at normal incidence, and the colour is that of its mirror reflection in daylight. They and ε are means over polarisations. The film is free-standing and has that mean ε, and the sunlight is AM1.5G. The sphere is far smaller than the wavelength, and a value for a range is a mean over photon energy. The dip is the lowest clear local minimum from 390 to 750 nm, and its place is only rough.", "These are the figures of the magnetic order that is given, and can change much with that order. The plasma energy and colour can be far off if the moments are false.", "The lowest plasmon is taken as the first energy at which ε₁ rises through zero with an ε₂ under 2, or under 5 if that zero is sharp. The strongest peak of energy loss can lie far higher. Over 8 eV ε₁ often grazes zero, so the plasmon can be many eV wide, and another zero could have counted. Its energy hasn't been tested against measurement.", "The remaining notes are on the crystal's structure and ground state.", "r²SCAN can give a metal moments that are too large, or that the real one lacks, and can choose the wrong order."], "structure": {"cell": {"a": 4.662}, "sites": [["V", "6f", 0.2491, 0, 0.5], ["Mn", "1a", 0, 0, 0], ["Ni", "1b", 0.5, 0.5, 0.5]], "relaxed_in": "r²SCAN", "starting_structure": "a guess, made by putting other elements into another crystal's structure, and relaxing or resizing it with learned potentials"}, "values": {"unscreened_plasma_energy_of_free_electrons_eV": 3.67, "lowest_plasmon_eV": 11.62, "interband_onset_eV": null, "reflectance_percent": {"450 nm": 58, "550 nm": 66, "633 nm": 68, "650 nm": 69}, "permittivity_at_633_nm": {"ε1": -11, "ε2": 35}, "dip_in_reflectance": {"wavelength_nm": 400, "reflectance_percent": 56}, "interband_ε2": {"0.5 eV": 96, "0.75 eV": 78, "1 eV": 61, "1.25 eV": 54, "1.5 eV": 56, "2 eV": 34, "3 eV": 19, "5 eV": 9.7}, "plasmonic_quality_−ε1/ε2_at_633_nm": 0.32, "colour_CIELAB": {"L*": 85, "a*": 0, "b*": 7, "C*": 7}, "sunlight_absorbed_by_an_opaque_piece_percent": 33, "daylight_through_a_10_nm_film_percent": 14, "absorption_of_a_small_sphere_in_water_um2_per_um3": {"400 to 700 nm": 11, "700 to 1350 nm": 2.6}, "mean_interband_ε2_from_800_to_2500_nm": 68}, "ground_state": {"method": "r²SCAN", "program": "dft", "energy_above_hull_meV_per_atom": 21, "magnetic_order": "ferrimagnetic"}, "notes_on_the_results": {"notes": ["The mean ε₁ first rises through zero at 0.45 eV, but with an ε₂ of 111 that is too damped to count as a plasmon. The lowest zero that is sharp, or has little loss, is the plasmon at 11.62 eV.", "Up to 8 eV, the mean ε₂ of the transitions between bands has a local peak of 4.8 at 7.4 eV. It is already over 1 at 0.3 eV, the lowest energy that is looked at, so no onset is given. A clear window, in which it stays under 1 just above the plasmon, is looked for only where the plasmon lies under 5 eV.", "The absorption of a small sphere of it in water has no strong, clear peak between 0.5 and 5 eV, but rises to 45 μm² per μm³ by 5 eV. The sphere's plasmon needs ε₁ near −3.5 and a small ε₂."]}, "run_times": {"this_property": ["r²SCAN single point with independent-particle optics (8 atoms, 864 k-points, 130 bands, k·p interpolation between the k-points, spin-polarised): 2.1 min on 4 vCPUs (AMD EPYC)."]}}